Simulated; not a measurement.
{"property": "formation energy and charge levels of a defect in a 2D semiconductor or insulator", "host": "monolayer WSe₂ (2H)", "formula": "WSe2", "defect": "an interstitial of W inside the layer", "symbol": "W_i", "series": ["Interstitials in monolayer WSe₂, with what is put in changing", "Monolayers with W as an interstitial, with the host changing", "W_i in monolayer WSe₂, with the biaxial strain changing"], "method": "Plane-wave PAW DFT in our DFT code, on a free-standing monolayer that repeats only in its plane, with no symmetry and no vibrations. r²SCAN+rVV10 made 100 rough relaxations in a cell of 48 sites at one k-point, from different sites, remade bonds, random moves and net spins, and from the lowest neutral shapes among 120 relaxations in the learned potential PET-MAD and in another. r²SCAN+rVV10 relaxed the lowest few at each charge in the main cell of 108 sites at Γ, and HSE06, which has no dispersion here, relaxed the lowest few of those, and each charge's shape at the next. r²SCAN+rVV10 also tried HSE06's lowest. rev-vdW-DF2 relaxed only r²SCAN+rVV10's lowest, or failing that HSE06's. Each of these three functionals has its own lattice, which is held. Forces were brought under 0.025 eV/Å. The charges from −2 to +2 were tried. The screened hybrid is a single point on HSE06's structure. It is r²SCAN with a share of exact exchange that follows the sheet's calculated screening, from 6% at short range to 100% at long range. Spin–orbit coupling is only in the values that name it, which are single points with any moment along the normal. Each listed charge's lowest state in the main cell was tested by our DFT code's search for lower electronic states. A charged cell is corrected to a lone defect by our own form of the dielectric-slab correction (after Komsa and others, Phys. Rev. X 4, 031044), with r²SCAN+rVV10's static polarisabilities and the far atoms' potentials. The large cell has 243 sites.", "lab_check_and_known_error": "This kind missed its lab check for levels, sites and ionisation energies, and passed it for the type of doping. The levels were measured by tunnelling in Mo and W dichalcogenides on substrates, while these sheets are free, and are themselves uncertain by 0.1 to 0.35 eV. With spin–orbit shifts added, HSE06's one-electron levels missed 21 measured depths by 0.30 eV on average (14% of the gap, against a mark of 10%), mostly by being shallower, and ordered 87% of clearly different pairs rightly. Its charge transition levels missed 12 by 0.29 eV (15%), the screened hybrid's by 0.27 (14%), and both ordered only 55% rightly. HSE06 had the measured type of doping in 24 of 26 cases, and the site, shape or spin in 10 of 14, some of them measured on thicker crystals, and two hosts' ionisation energies missed by 3% on average. Before doubtful measurements were set aside those were 25 of 29, 10 of 15 and, for three hosts, 6%. No formation energy was checked against a measurement. In r²SCAN+rVV10, and mostly in Mo and W dichalcogenides, a cell about twice as large moved formation energies and levels by 0.02 eV on average (under 1% of the mean energy or gap), though a shallow carrier's can move by 0.2. In that functional VASP repeated 49 formation energies to 0.02 eV on average (0.7% of their mean size), and 99 levels to under 0.01 eV (0.3% of the gap). In 59 cases from across this kind, a search with three times the starts found an HSE06 state that was over 0.1 eV lower (4% of a typical gap) at 10 of 195 charges, by up to 0.85 eV, though at none in a Mo or W dichalcogenide.", "definitions": "A defect counts as named while its guests stay near their sites and no other atom leaves its own by most of a bond. Other defects of the same atoms, such as swaps, weren't searched in full. Charge transition levels are thermodynamic, between the lowest shapes and spins found at each charge, and include the weakly screened energy of charging a sheet in vacuum. Of the band gaps, only the screened hybrid's and G₀W₀'s have that energy too, so a level just beyond another method's edge (a negative depth) can be inside a free sheet's gap. The screened hybrid's depths can be a few tenths of an eV too large, as its gap is mostly wider than G₀W₀'s and lacks spin–orbit coupling. A substrate or a dielectric would narrow the gap, and make donors and acceptors shallower. A carrier spreads over the cell if its mean weight on the outer half of the atoms is over 60% of that on all. A charge that is only such a carrier isn't counted, and a method that doesn't hold a charge has no value for its levels. A defect that is positive at mid-gap acts as a donor, and one that is negative as an acceptor, while a neutral one may still be a deep trap. There two charges are given where a level lies within 0.1 eV, and a neutral defect's spread carrier counts as given up. The screening length is 2π times the in-plane polarisability. One-electron levels are Kohn–Sham eigenvalues above that method's valence band, aligned by the far atoms with no charge correction. They're among the ten bands on either side of the last filled one, less those that spread over the cell. Without spin or spin–orbit coupling each holds two electrons. HSE06's solid reservoirs have r²SCAN+rVV10's cells, which are scaled to its own minimum unless they hold layers, chains or molecules. In a limit that is rich in one of the host's elements, the monolayer sets the other's, and no further compound is considered. A method in which the monolayer is unstable against its elements has no such limits. Heights count from the bent sheet, and nearest atoms are in Å from the defect's middle, with z along the normal. Moments are Hirshfeld's. A small v is a vacancy.", "notes": ["In HSE06 and r²SCAN+rVV10 neutral W_i is metastable, since the same atoms are lower as another defect, which is described at the end. No barrier between them was calculated, and no other neutral value is of that form.", "In HSE06 the level to the charge -2 lies well inside the conduction band, and isn't listed.", "In the screened hybrid the charge +2 is stable over less than 0.15 eV, which is within the method's error."], "host_values": {"lattice_constants_Å": {"HSE06": [3.287], "r²SCAN+rVV10": [3.299], "rev-vdW-DF2": [3.304]}, "bonds_in_HSE06_Å": {"W–Se": [2.52]}, "band_gap_eV": {"HSE06": 2.08, "screened hybrid": 2.58, "r²SCAN+rVV10": 1.7, "rev-vdW-DF2": 1.6, "r²SCAN+rVV10 with spin–orbit coupling": 1.41, "G₀W₀ from r²SCAN, on HSE06's structure": 2.35}, "valence_band_from_the_vacuum_eV": {"HSE06": -5.47, "screened hybrid": -5.77, "r²SCAN+rVV10": -5.34, "rev-vdW-DF2": -5.31, "r²SCAN+rVV10 with spin–orbit coupling": -5.09}, "static_screening_length_in_r²SCAN+rVV10_Å": 44.1, "formation_energy_eV_per_formula_unit": {"HSE06": -1.94, "r²SCAN+rVV10": -1.62, "rev-vdW-DF2": -1.48}}, "formation_energy_when_neutral_eV": {"caution": "Some of these results are doubtful; see the notes after them.", "from bcc W": {"HSE06": 5.69, "r²SCAN+rVV10": 5.69, "rev-vdW-DF2": 5.59, "r²SCAN+rVV10 in the large cell": 5.58}, "W-rich": {"HSE06": 5.69, "r²SCAN+rVV10": 5.69, "rev-vdW-DF2": 5.59}, "Se-rich": {"HSE06": 7.64, "r²SCAN+rVV10": 7.31, "rev-vdW-DF2": 7.07}, "notes_on_the_results": {"caution": ["At the charge 0 the same atoms were 1.5 eV lower as another defect, in HSE06, which isn't counted."]}}, "energy_released_as_the_free_neutral_atom_joins_the_sheet_eV": {"HSE06": 1.97, "r²SCAN+rVV10": 2.66, "rev-vdW-DF2": 3.14, "r²SCAN+rVV10 in the large cell": 2.78}, "charge_with_the_Fermi_level_at_mid_gap": {"HSE06": "0", "screened hybrid": "0", "r²SCAN+rVV10": "0", "rev-vdW-DF2": "0"}, "charges_stable_within_the_gap": {"HSE06": [1, 0, -1], "screened hybrid": [2, 1, 0, -1]}, "charge_transition_levels": [{"transition": "(+2/+1)", "from_the_vacuum_eV": {"HSE06": -5.79, "screened hybrid": -5.75, "r²SCAN+rVV10": -5.76, "rev-vdW-DF2": -5.71, "r²SCAN+rVV10 with spin–orbit coupling": -5.79, "r²SCAN+rVV10 in the large cell": -5.83}, "above_the_valence_band_eV": {"HSE06": -0.32, "screened hybrid": 0.02, "r²SCAN+rVV10": -0.42, "rev-vdW-DF2": -0.4, "r²SCAN+rVV10 with spin–orbit coupling": -0.7, "r²SCAN+rVV10 in the large cell": -0.48}, "below_the_conduction_band_eV": {"HSE06": 2.4, "screened hybrid": 2.56, "r²SCAN+rVV10": 2.12, "rev-vdW-DF2": 2.0, "r²SCAN+rVV10 with spin–orbit coupling": 2.11, "r²SCAN+rVV10 in the large cell": 2.18}}, {"transition": "(+1/0)", "caution": "Some of these results are doubtful; see the notes after them.", "from_the_vacuum_eV": {"HSE06": -4.95, "screened hybrid": -4.96, "r²SCAN+rVV10": -4.98, "rev-vdW-DF2": -5.06, "r²SCAN+rVV10 with spin–orbit coupling": -4.96, "r²SCAN+rVV10 in the large cell": -4.97}, "above_the_valence_band_eV": {"HSE06": 0.53, "screened hybrid": 0.8, "r²SCAN+rVV10": 0.37, "rev-vdW-DF2": 0.25, "r²SCAN+rVV10 with spin–orbit coupling": 0.13, "r²SCAN+rVV10 in the large cell": 0.38}, "below_the_conduction_band_eV": {"HSE06": 1.55, "screened hybrid": 1.77, "r²SCAN+rVV10": 1.33, "rev-vdW-DF2": 1.35, "r²SCAN+rVV10 with spin–orbit coupling": 1.28, "r²SCAN+rVV10 in the large cell": 1.33}, "notes_on_the_results": {"caution": ["At the charge 0 the same atoms were 1.5 eV lower as another defect, in HSE06, which isn't counted."]}}, {"transition": "(0/-1)", "caution": "Some of these results are doubtful; see the notes after them.", "from_the_vacuum_eV": {"HSE06": -3.61, "screened hybrid": -3.63, "r²SCAN+rVV10": -3.67, "rev-vdW-DF2": -3.73, "r²SCAN+rVV10 with spin–orbit coupling": -3.67, "r²SCAN+rVV10 in the large cell": -3.73}, "above_the_valence_band_eV": {"HSE06": 1.86, "screened hybrid": 2.14, "r²SCAN+rVV10": 1.67, "rev-vdW-DF2": 1.58, "r²SCAN+rVV10 with spin–orbit coupling": 1.41, "r²SCAN+rVV10 in the large cell": 1.62}, "below_the_conduction_band_eV": {"HSE06": 0.21, "screened hybrid": 0.44, "r²SCAN+rVV10": 0.03, "rev-vdW-DF2": 0.01, "r²SCAN+rVV10 with spin–orbit coupling": 0.0, "r²SCAN+rVV10 in the large cell": 0.08}, "notes_on_the_results": {"caution": ["At the charge 0 the same atoms were 1.5 eV lower as another defect, in HSE06, which isn't counted."]}}], "agreement_of_the_methods": "HSE06, r²SCAN+rVV10 and rev-vdW-DF2 agree on the sign of the formation energy from the elements, and span 0.10 eV, or 2% of the largest. HSE06, screened hybrid, r²SCAN+rVV10 and rev-vdW-DF2 agree on its charge at mid-gap. From the vacuum, the 4 functionals' (+2/+1) levels span 0.08 eV, or 4% of HSE06's gap. From the vacuum, the 4 functionals' (+1/0) levels span 0.11 eV, or 5% of HSE06's gap. From the vacuum, the 4 functionals' (0/-1) levels span 0.12 eV, or 6% of HSE06's gap.", "states": [{"charge": 2, "method": "HSE06", "net_spin_μB": 0, "structure": "One W lies in the sheet's middle plane, in a hollow, with 6 W at 2.44 (×3) and 3.87 (×3) Å and 6 Se at 2.54 Å. Of the host's atoms, these have drawn together: W–W from 3.29 to 2.90 Å (×6).", "Bader_charges_e": ["W +0.91"], "one_electron_levels_in_the_gap_eV": {"HSE06": ["1.39: empty, 66% on W, 34% on Se", "1.60 (×2): empty, 72% on W, 28% on Se", "1.78 (×2): empty, 70% on W, 30% on Se"], "r²SCAN+rVV10 with spin–orbit coupling": ["0.80 (×2): empty", "0.91 (×2): empty", "1.00 (×2): empty", "1.15 (×4): empty"]}, "charge_correction_eV": 2.99, "nearest_atoms": ["W 0.00 0.00 0.00", "W 0.00 2.44 0.00", "W 2.11 -1.22 0.00", "W -2.11 -1.22 0.00", "Se 1.68 0.97 -1.64", "Se 0.00 -1.94 1.64", "Se -1.68 0.97 1.64", "Se 1.68 0.97 1.64", "Se 0.00 -1.94 -1.64", "Se -1.68 0.97 -1.64", "W 3.35 1.94 0.00", "W -3.35 1.94 0.00", "W 0.00 -3.87 0.00"], "next_states_found": [{"higher_by_eV": {"HSE06": 0.23}, "net_spin_μB": 0, "structure": "One W lies in the sheet's middle plane, in a hollow, with 6 Se at 2.50 (×2), 2.58 (×2) and 2.67 (×2) Å and 4 W at 2.52, 2.55, 2.72 and 3.63 Å. One W lies in the sheet's middle plane, in a hollow, with 6 Se at 2.50 (×2), 2.58 (×2) and 2.67 (×2) Å and 4 W at 2.52, 2.55, 2.72 and 3.63 Å. A site of W is empty, and around it Se–Se is 3.40 (×3), 3.66 (×4) and 3.77 (×2) Å, against 3.29 and 3.32 Å in the perfect sheet."}, {"higher_by_eV": {"HSE06": 0.27}, "net_spin_μB": 2, "structure": "One W lies in the sheet's middle plane, in a hollow, with 6 Se at 2.49 (×2), 2.59 (×2) and 2.66 (×2) Å and 4 W at 2.51, 2.55, 2.71 and 3.71 Å. One W lies in the sheet's middle plane, in a hollow, with 6 Se at 2.49 (×2), 2.59 (×2) and 2.66 (×2) Å and 4 W at 2.51, 2.55, 2.71 and 3.71 Å. A site of W is empty, and around it Se–Se is 3.34 (×2), 3.40, 3.60 (×2) and 3.66 (×4) Å, against 3.29 and 3.32 Å in the perfect sheet."}]}, {"charge": 1, "method": "HSE06", "net_spin_μB": 1, "structure": "One W lies in the sheet's middle plane, in a hollow, with 6 Se at 2.50 (×2), 2.57 (×2) and 2.67 (×2) Å and 5 W at 2.54 (×2), 2.66, 3.72 and 3.88 Å. One W lies in the sheet's middle plane, in a hollow, with 6 Se at 2.50 (×2), 2.57 (×2) and 2.67 (×2) Å and 5 W at 2.54 (×2), 2.66, 3.72 and 3.88 Å. A site of W is empty, and around it Se–Se is 3.33 (×2), 3.40, 3.59 (×2) and 3.68 (×4) Å, against 3.29 and 3.32 Å in the perfect sheet.", "largest_moments_μB": ["W 0.37", "W 0.37"], "Bader_charges_e": ["W +0.95", "W +0.95"], "one_electron_levels_in_the_gap_eV": {"HSE06": ["0.12: up, filled, 70% on W, 30% on Se", "0.19: up, filled, 67% on W, 33% on Se", "1.52: up, empty, 67% on W, 33% on Se", "1.74: up, empty, 75% on W, 25% on Se", "1.94: up, empty, 65% on W, 35% on Se", "0.20: down, filled, 69% on W, 31% on Se", "1.16: down, empty, 68% on W, 32% on Se", "1.59: down, empty, 66% on W, 34% on Se", "1.78: down, empty, 76% on W, 24% on Se", "1.95: down, empty, 65% on W, 35% on Se"], "r²SCAN+rVV10 with spin–orbit coupling": ["0.04 (×2): filled", "0.55: empty", "0.98: empty", "1.02: empty", "1.15 (×2): empty", "1.27 (×2): empty"]}, "charge_correction_eV": 0.75, "nearest_atoms": ["W -1.33 0.25 0.00", "W 1.33 0.25 0.00", "Se 1.80 -1.55 1.67", "Se 1.80 -1.55 -1.66", "Se -1.80 -1.55 1.66", "Se -1.80 -1.55 -1.67", "W 3.63 -0.80 0.00", "W -3.63 -0.80 0.00", "W -1.62 2.78 0.00", "W 1.62 2.78 0.00", "Se 0.00 1.65 1.70", "Se 0.00 1.65 -1.70", "Se 3.19 1.32 1.58", "Se 3.19 1.32 -1.58", "Se -3.19 1.32 1.58", "Se -3.19 1.32 -1.58", "W 1.72 -3.45 0.00", "W -1.72 -3.45 0.00"], "next_states_found": [{"higher_by_eV": {"HSE06": 0.59}, "net_spin_μB": 1, "structure": "One W lies in the sheet's middle plane, in a hollow, with 6 W at 2.44 (×3) and 3.87 (×3) Å and 6 Se at 2.54 Å. Of the host's atoms, these have drawn together: W–W from 3.29 to 2.90 Å (×6)."}]}, {"charge": 0, "method": "HSE06", "net_spin_μB": 0, "structure": "One W lies in the sheet's middle plane, in a hollow, with 6 Se at 2.49 (×2), 2.58 (×2) and 2.67 (×2) Å and 5 W at 2.54 (×2), 2.63, 3.75 and 3.88 Å. One W lies in the sheet's middle plane, in a hollow, with 6 Se at 2.49 (×2), 2.58 (×2) and 2.67 (×2) Å and 5 W at 2.54 (×2), 2.63, 3.76 and 3.88 Å. A site of W is empty, and around it Se–Se is 3.30 (×2), 3.39, 3.47 (×2) and 3.68 (×4) Å, against 3.29 and 3.32 Å in the perfect sheet.", "Bader_charges_e": ["W +0.95", "W +0.95"], "one_electron_levels_in_the_gap_eV": {"HSE06": ["0.23: filled, 70% on W, 30% on Se", "0.55: filled, 68% on W, 32% on Se", "1.67: empty, 66% on W, 34% on Se", "1.79: empty, 76% on W, 24% on Se", "2.01: empty, 64% on W, 36% on Se"], "r²SCAN+rVV10 with spin–orbit coupling": ["0.11 (×2): filled", "0.37 (×2): filled", "1.10 (×2): empty", "1.18 (×2): empty", "1.33 (×2): empty"]}, "nearest_atoms": ["W -1.32 0.26 0.00", "W 1.32 0.26 0.00", "Se 1.73 -1.56 1.65", "Se 1.73 -1.56 -1.65", "Se -1.74 -1.56 1.65", "Se -1.74 -1.56 -1.65", "W 3.61 -0.82 0.00", "W -3.61 -0.82 0.00", "W -1.63 2.78 0.00", "W 1.63 2.78 0.00", "Se 0.00 1.69 1.70", "Se 0.00 1.69 -1.69", "Se 3.19 1.31 1.58", "Se 3.19 1.31 -1.58", "Se -3.19 1.31 -1.58", "Se -3.19 1.31 1.58", "W 1.64 -3.48 0.00", "W -1.64 -3.48 0.00"]}, {"charge": -1, "method": "HSE06", "net_spin_μB": 1, "structure": "One W lies in the sheet's middle plane, in a hollow, with 6 Se at 2.49 (×2), 2.57 (×2) and 2.67 (×2) Å and 5 W at 2.54 (×2), 2.63, 3.77 and 3.89 Å. One W lies in the sheet's middle plane, in a hollow, with 6 Se at 2.49 (×2), 2.57 (×2) and 2.65 (×2) Å and 4 W at 2.55 (×2), 2.63 and 3.79 Å. A site of W is empty, and around it Se–Se is 3.26, 3.29, 3.37, 3.47 (×2), 3.68 (×2) and 3.71 (×2) Å, against 3.29 and 3.32 Å in the perfect sheet.", "largest_moments_μB": ["W 0.41", "W 0.16", "W 0.05"], "Bader_charges_e": ["W +0.95", "W +0.94"], "one_electron_levels_in_the_gap_eV": {"HSE06": ["0.31: up, filled, 70% on W, 30% on Se", "0.60: up, filled, 68% on W, 32% on Se", "1.32: up, filled, 71% on W, 29% on Se", "1.74: up, empty, 72% on W, 28% on Se", "0.33: down, filled, 71% on W, 29% on Se", "0.61: down, filled, 68% on W, 32% on Se", "1.75: down, empty, 68% on W, 32% on Se", "1.99: down, empty, 72% on W, 28% on Se"], "r²SCAN+rVV10 with spin–orbit coupling": ["0.20 (×2): filled", "0.45 (×2): filled", "1.06: filled", "1.18: empty", "1.21: empty", "1.29: empty"]}, "charge_correction_eV": 0.71, "nearest_atoms": ["W -1.31 0.26 0.00", "W 1.32 0.26 0.00", "Se -1.73 -1.56 1.64", "Se -1.73 -1.56 -1.64", "Se 1.74 -1.58 1.63", "Se 1.74 -1.58 -1.63", "W -3.60 -0.82 0.00", "W -1.64 2.79 0.00", "W 3.63 -0.82 0.00", "W 1.64 2.79 0.00", "Se 0.00 1.69 1.68", "Se 0.00 1.69 -1.68", "Se 3.18 1.29 1.58", "Se 3.18 1.29 -1.58", "Se -3.20 1.31 1.58", "Se -3.20 1.31 -1.58", "W -1.65 -3.49 0.00", "W 1.66 -3.51 0.00"], "next_states_found": [{"higher_by_eV": {"HSE06": 0.21}, "net_spin_μB": 1, "structure": "One W lies in the sheet's middle plane, in a hollow, with 5 W at 2.47, 2.56 (×2), 3.67 and 3.85 Å and 6 Se at 2.48 (×2), 2.61 (×2) and 2.77 (×2) Å. One W lies in the sheet's middle plane, in a hollow, with 5 W at 2.47, 2.56 (×2), 3.67 and 3.85 Å and 6 Se at 2.48 (×2), 2.61 (×2) and 2.78 (×2) Å. A site of W is empty, and around it Se–Se is 3.37 (×2), 3.43, 3.53 (×2) and 3.72 (×4) Å, against 3.29 and 3.32 Å in the perfect sheet."}]}], "lowest_neutral_shapes_of_the_search": [{"method": "r²SCAN+rVV10, roughly, in the small cell", "above_the_lowest_eV": 0.0, "net_spin_μB": 0, "structure": "One W lies in the sheet's middle plane, in a hollow, with 6 Se at 2.49 (×2), 2.58 (×2) and 2.70 (×2) Å and 5 W at 2.51, 2.53, 2.61, 3.72 and 3.86 Å. One W lies in the sheet's middle plane, in a hollow, with 6 Se at 2.49 (×2), 2.58 (×2) and 2.70 (×2) Å and 5 W at 2.51, 2.53, 2.61, 3.72 and 3.86 Å. A site of W is empty, and around it Se–Se is 3.34 (×2), 3.39 (×2), 3.43 and 3.64 (×4) Å, against 3.30 and 3.33 Å in the perfect sheet. Of the host's atoms, these have drawn together: W–W from 3.30 to 2.93 Å (×2)."}, {"method": "r²SCAN+rVV10, roughly, in the small cell", "above_the_lowest_eV": 0.26, "net_spin_μB": 0, "structure": "One W lies 1.13 Å along the normal from a site of W, with 7 W at 2.26, 3.50 (×5) and 3.51 Å and 3 Se at 2.39 Å. From it, that site's other neighbours are 3 Se at 3.80 Å. One W lies 1.13 Å along the normal from a site of W, with 7 W at 2.26, 3.50 (×5) and 3.51 Å and 3 Se at 2.39 Å."}, {"method": "r²SCAN+rVV10, roughly, in the small cell", "above_the_lowest_eV": 0.76, "net_spin_μB": 0, "structure": "One W lies in the sheet's middle plane, in a hollow, with 6 W at 2.44 (×2), 2.46, 3.85 and 3.88 (×2) Å and 6 Se at 2.53 (×2) and 2.55 (×4) Å. Of the host's atoms, these have drawn together: W–W from 3.30 to 2.75 Å (×2), W–W from 3.30 to 2.81 Å (×2) and W–W from 3.30 to 2.89 Å (×2)."}, {"method": "r²SCAN+rVV10, roughly, in the small cell", "above_the_lowest_eV": 0.82, "net_spin_μB": 2, "structure": "One W lies 0.08 Å from the sheet's middle plane, in a hollow, with 5 W at 2.44, 2.46 (×2), 3.80 and 3.85 Å and 6 Se at 2.50, 2.53 (×2) and 2.58 (×3) Å. Of the host's atoms, these have drawn together: W–W from 3.30 to 2.75 Å, W–W from 3.30 to 2.84 Å, W–W from 3.30 to 2.86 Å (×2), W–W from 3.30 to 2.90 Å and W–W from 3.30 to 2.92 Å. Of the host's atoms, these have drawn apart: Se–W from 2.53 to 3.24 Å."}], "the_same_neutral_atoms_as_another_defect": {"lower_by_eV": {"HSE06": 1.53, "r²SCAN+rVV10": 1.57}, "method": "HSE06", "net_spin_μB": 0, "structure": "One W lies 0.16 Å outwards and 0.72 Å sideways from a site of Se, with 4 Se at 2.28, 2.62 (×2) and 3.38 Å and 4 W at 2.59 (×2), 2.99 and 3.53 Å. One Se lies 2.16 Å outwards and 0.36 Å sideways from a site of Se, with 1 W at 2.28 Å."}, "run_times": ["r²SCAN+rVV10 single point in our DFT code (48 atoms): 18 s on 4 vCPUs (AMD EPYC).", "r²SCAN+rVV10 rough relaxations of the search, up to eight in turn, in our DFT code, 19 runs (49 atoms): 31 to 1,135 s each on 4 vCPUs (AMD EPYC).", "relaxations with a learned potential, and not DFT (49 atoms): 11 s on one shared H100.", "relaxations with the learned potential PET-MAD, and not DFT (49 atoms): 90 s on 16 vCPUs (Intel Xeon).", "r²SCAN+rVV10 single point in our DFT code, 7 runs (108 to 109 atoms): 34 to 85 s each on 16 vCPUs (AMD EPYC).", "r²SCAN+rVV10 relaxation in our DFT code, 14 runs (109 atoms): 54 to 171 s each on 16 vCPUs (AMD EPYC, Intel Xeon).", "HSE06 single point in our DFT code (108 atoms): 14 s on one H200.", "HSE06 relaxation in our DFT code, 11 runs (109 atoms): 129 to 1,129 s each on 16 vCPUs (AMD EPYC).", "r²SCAN+rVV10 search for a lower electronic state in our DFT code, 7 runs (109 atoms): 209 to 2,042 s each on 16 vCPUs (AMD EPYC, Intel Xeon).", "HSE06 search for a lower electronic state in our DFT code (109 atoms): 2,206 s on 16 vCPUs (AMD EPYC).", "HSE06 search for a lower electronic state in our DFT code, 5 runs (109 atoms): 41 to 66 s each on one H200.", "screened hybrid single point in our DFT code (108 atoms): 24 s on one H100.", "screened hybrid single point with a search for a lower electronic state in our DFT code, 5 runs (109 atoms): 38 to 133 s each on one H200.", "rev-vdW-DF2 single point in our DFT code (108 atoms): 27 s on 16 vCPUs (AMD EPYC).", "rev-vdW-DF2 relaxation with a search for a lower electronic state in our DFT code, 5 runs (109 atoms): 53 to 152 s each on 16 vCPUs (AMD EPYC).", "r²SCAN+rVV10 spin–orbit single point in our DFT code (108 atoms): 14 s on one H100.", "r²SCAN+rVV10 spin–orbit single point with a search for a lower electronic state in our DFT code, 5 runs (109 atoms): 19 to 50 s each on one H200.", "r²SCAN+rVV10 single point in our DFT code (243 atoms): 13 s on one H200.", "r²SCAN+rVV10 relaxation in our DFT code, 5 runs (244 atoms): 18 to 31 s each on one H200.", "HSE06 search for a lower electronic state in our DFT code (109 atoms): 106 s on one H100."]}